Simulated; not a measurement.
{"formula": "InF3", "space_group": "R-3c", "property": "relaxed structure and ground state", "method": {"name": "PBE", "program": "VASP 6.6.1", "in_general": "The crystal is relaxed with density functional theory in VASP, a plane-wave PAW code, using PBE, a GGA functional, with spin. DFT starts from a learned potential's guess (PET-MAD or PET-OMat) where that lies near the starting structure, and from the starting structure too where the guess goes far. A few collinear magnetic orders are tried wherever a moment survives, and the relaxation keeps the starting symmetry unless such an order lowers it. All this is at 0 K, for perfectly ordered crystals, without zero-point energy, spin–orbit coupling, a Hubbard U or long-range dispersion forces. VASP gives the energies, forces and stresses, and our own optimiser moves the atoms and the cell, with the stress corrected for the finite cutoff."}, "structure": {"cell": {"a": 5.586, "c": 14.566}, "sites": [["In", "6b", 0, 0, 0], ["F", "18e", 0.3946, 0, 0.25]], "relaxed_in": "PBE", "starting_structure": "a measured one from the Crystallography Open Database", "before_relaxation": {"space_group": "R-3c", "cell": {"a": 5.41, "c": 14.377}, "sites": [["In", "6b", 0, 0, 0], ["F", "18e", 0.3916, 0, 0.25]]}}, "values": {"volume_Å3_per_atom": 16.4, "density_g_per_cm3": 4.35, "formation_energy_eV_per_atom": -2.496, "band_gap_eV": 4.0, "least_direct_gap_eV": 4.0, "magnetic_order": "none"}, "measured": ["Measured at an unlisted temperature: a = 5.410 Å and c = 14.377 Å (Hoppe and Kissel, Journal of Fluorine Chemistry 24, 327, 1984; COD 1535574). The relaxed volume is 8.0% larger. In the measured cell, the relaxed fractional coordinates put every atom within 0.02 Å of its measured place."], "notes_on_the_results": {"notes": ["Relaxed InF₃: space group R-3c, 8 atoms in the primitive cell, 16.40 Å³ per atom, 4.35 g/cm³", "Neighbours: In has 6 F at 2.10 Å [InF₆ octahedron]. F has 2 In at 2.10 Å (147° apart).", "DFT ends in this structure both from the starting structure and from a learned potential's guess.", "Formation energy: −2.496 eV per atom, from tetragonal In (space group I4/mmm) and F₂ molecules.", "Magnetism: no moments survive from a start with parallel spins.", "Band gap (PBE): 4.00 eV, direct, at Γ. The valence bands are as high at the zone-boundary point k = (0, 0.5, 1), to within 0.01 eV. Here k is in the reciprocal axes of the conventional cell."]}, "run_times": {"this_calculation": ["VASP, PBE single point, 3 runs (8 atoms): from 15 s (162 k-points) to 23 s (50 k-points, spin-polarised, light settings) on 16 vCPUs (AMD EPYC), summing to 55 s.", "The learned potential PET-OMat, finite-difference Hessian to precondition DFT's relaxation, 3 runs (8 atoms): 11 to 12 s each on 4 vCPUs (AMD EPYC), summing to 35 s.", "VASP, PBE relaxation, 3 runs (8 atoms): from 48 s (50 k-points, 3 steps) to 1.7 min (3×3×3 k-mesh, 11 steps) on 16 vCPUs, summing to 3.8 min.", "VASP, PBE single point with band energies (8 atoms, 4×4×4 k-mesh, bands at 69 k-points): 43 s on 16 vCPUs (AMD EPYC).", "Together these used 89 vCPU-minutes."]}}